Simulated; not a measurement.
{"film": "amorphous In–Zn oxide (In:Zn = 1:5)", "defect": "one F in place of an O", "series": "F atoms in place of O in amorphous In–Zn oxide (In:Zn = 1:5), from site to site", "method": "Plane-wave PAW DFT in our DFT code, at the one k-point (¼, ¼, ¼) and at the film's own fixed lattice. r²SCAN found the structures, with the middle of a smooth cutoff at 330 eV in the searches and then at 540 eV. HSE06, DD-PBE0 and HISS are single points at those structures, at 510 eV. DD-PBE0 has 1/ε∞ = 0.253 of exact exchange, by the film's calculated ε∞, and HISS is a double range-separated hybrid. An even number of electrons was relaxed without spin, and then tested for a lower magnetic state in r²SCAN, but not in the hybrids. \"HSE06, relaxed\" is no single point, but has each structure converged again in HSE06. At each charge DFT relaxed starting structures about the site. Where a first round of those gave a form of the wanted sort, with an even number of electrons, a learned potential proposed more. The lowest form of that sort was taken, which needn't be the lowest in the cell. Where hops were searched, it then settled, step by step, into any lower minimum that it reaches with its charge kept, either over less than 0.2 eV or, if that minimum is no hop away, by a way no higher than its lowest hop. The film wasn't annealed about it. At +1 it's the ion F⁻ at the chosen O's site, or within 2.5 Å of it. At −1, r²SCAN searched for a form that traps two further electrons on metals, of which one lies within 4.2 Å of that site or of the ion. Where there is none, or the level (+1/−1) lies over the conduction edge, it's a shallow donor as far as this search shows, and any such trap is at most metastable. Its starts had the ion at or beside its site, so that form and level are for an ion that has had no time to diffuse away. Parting into a neutral vacancy and a distant ion is often lower, and is estimated apart, where both were calculated. That adds the vacancy's formation energy to that of the added ion that is its cell's lowest in r²SCAN, with no interaction or barrier. Charge 0 wasn't searched, since all three traps of one electron that we tested gave it to the band in a larger cell. A formation energy has the Fermi level at the same method's conduction edge, counts F from ½F₂ and O from ½O₂ at rest, and has Kumagai and Oba's correction for a charge's images. A level (q/q′) is the Fermi level at which those charges' lowest forms tie. Unless they say otherwise, levels are counted from the same method's conduction edge in the perfect cell, with its atoms at rest, so a positive one is in the band. The valence edge is that cell's highest filled level, and a level under it means that the holes would rather be in the band. Two charges' forms may lie at different places, and what is calculated from both then includes the energy of that move. The edges are from a 2×2×2 mesh through Γ. Electrons that spread over more than a quarter of the atoms are the band's, and give no value. Atoms' charges and spins, lengths and harmonic wavenumbers are r²SCAN's, the last with all but the defect's own atoms held. A free energy adds the ideal gases, those atoms' modes and an O₂'s spin states, less the chosen O's three modes for each O of the film that those atoms include or replace, and no other change in the film's vibrations or edges. To see whether the glass itself had relaxed, each of r²SCAN's forms was undone and relaxed, which can miss a gain. A form one hop away wasn't, and may include one. It's the end of a hop that was recorded, and others may end lower. In, Ga and Zn count as bonded to O, F or N within 2.65, 2.35 and 2.5 Å, and to Cl within 0.35 more. Two anions are bonded within 2.1 Å, or 2.3 with Cl. A metal's count of O leaves out an added O₂. Its bond to O is broken or made if it passes that length by 0.15 Å on both sides. Coordinates are in Å from the middle of the defect's anions, or from the O that has most of a lone hole, as are a form's distances to the chosen site and to other forms. The film's change leaves out any atom that is added or taken out, with its bonds.", "film's_making": "The film is modelled by 6 cubic, periodic and stoichiometric cells of 150 atoms, with no surface and no hydrogen of their own. A learned potential cooled each from a melt, at 30 K/ps from 1,900 to 700 K, at no pressure. Most compositions were cooled more slowly, but those like this one then tend to crystallise. 2 more of this film's cells were dropped for beginning to crystallise. r²SCAN relaxed the cells to zero pressure, though a cube keeps a shear stress of about 1 GPa, and aged them: it put a vacancy (neutral, and +2) or a proton at each O, or a hydride beside each metal atom, relaxed, undid that and relaxed again, and kept any form that was over 0.04 eV lower with no O–O or metal–metal bond. A wider search can still find lower ones. A sputtered or ALD film isn't made so, and its structure may differ.", "known_errors": "At 30 sites of ten such defects in three compositions, r²SCAN's search was repeated with up to twice the starts and other random shakes. Of their 55 forms, 51 kept their energy within 0.05 eV. The other four differed by 0.3 to 0.5 eV (20 to 35% of r²SCAN's mean gap), two each way, so a search can miss a lower form. The two that fell were among the five traps beside F or Cl, so the level (+1/−1) may well be too high, there by 0.15 eV. In cells four times as large, relaxed again in r²SCAN at the lower cutoff and with no new search, 55 formation energies moved by 0.13 eV, and 39 levels by 0.12 (root mean squares; both about 9% of that gap). Those of charged added O, of two holes and of two trapped electrons moved by up to 0.5. At the same structures, 16 r²SCAN levels differed in VASP by 0.04 eV, and 47 formation energies by 0.08 (root mean squares; 3 and 6% of that gap). From each method's conduction edge, 27 two-electron levels of added O, and of N, F or Cl in an O's place, lay on average 0.60 eV higher in r²SCAN than in the RPA with G₀W₀'s edge, and 0.42 higher in HSE06 (20 and 14% of G₀W₀'s gap). DD-PBE0's and HISS's differed from the RPA's by 2 and 4% of it (root mean squares).", "lab_check": "No energy or level of this defect in an amorphous film was compared with a measurement, so those and their trends with composition are unchecked. In crystals, the enthalpies of making ZnF₂ and GaF₃ from their metals' oxides and F₂, with O₂ given off, were compared with measured ones, at 298 K and with r²SCAN's harmonic modes. HSE06's were 2.5% off (0.05 eV for each F; a root mean square), within our bar of 0.2 eV, r²SCAN's and DD-PBE0's 3%, and HISS's 6%. In crystalline In₂O₃ and ZnO, r²SCAN's search found no form that traps further electrons. That agrees with measured films of In₂O₃ and (Mg,Zn)O, in which F is a shallow donor, though most of their F gives no carrier. HSE06's gap of amorphous InGaZnO₄ is 21% under measured ones, and DD-PBE0's and HISS's are 8 to 9% over.", "cell": {"atoms": "In12 Zn60 O78", "side_Å": 12.22, "film's_density_g/cm³": 5.92}, "site": "cell 6, site 72 (In2Zn), an O that was chosen at random, apart from its cell's others", "that_O_in_the_perfect_film": {"its_metals_(and_how_many_O_each_has)": "Zn at 1.94 Å (4 O), In at 2.09 Å (6 O), In at 2.25 Å (6 O)", "Bader_charge_e": -1.28, "electron's_potential_energy_over_the_mean_at_O_eV": 0.43, "atoms_within_3.5_Å_of_it_xyz": "O 0.00 0.00 0.00; Zn -1.59 0.61 0.94; In 1.64 -1.02 0.78; In -0.75 -1.12 -1.81; Zn 0.98 2.29 1.01; O 0.75 -2.50 -0.94; O -1.93 0.61 -2.02; O -1.19 2.53 0.89; O 2.44 1.01 1.29; O 1.12 -0.59 -2.86; In 1.43 1.38 -2.43; Zn -0.55 -3.16 0.37; O -2.10 -2.40 -0.82; O -1.49 0.22 2.93; O -1.60 -2.43 1.80; Zn -1.60 2.86 -1.02; O 0.16 2.89 -1.96"}, "cell's_gap_eV": {"r²SCAN": 0.99, "HSE06": 2.12, "DD-PBE0": 2.84, "HISS": 3.03, "HSE06, relaxed": 2.14}, "calculated_static_permittivity_in_the_correction": 12.1, "charges": [{"charge": "+1", "starting_structures": "23", "it_is": "a fluoride ion", "its_anions": [{"atom": "F", "its_metals_(and_how_many_O_each_has)": "Zn at 2.03 Å (3 O), In at 2.19 Å (5 O), In at 2.48 Å (5 O)", "Bader_charge_e": -0.8}], "from_the_chosen_site_Å": 0.29, "film's_change": {"furthest_move": "Zn by 0.27 Å"}, "atoms_within_3.5_Å_xyz": "F 0.00 0.00 0.00; Zn -1.64 0.85 0.86; In 1.87 -0.98 0.59; In -0.63 -1.06 -2.15; O 0.89 -2.26 -1.09; Zn 1.14 2.51 0.83; O -1.73 0.71 -2.20; O 2.49 1.10 1.00; O -1.00 2.64 0.67; Zn -0.43 -3.02 0.17; O -1.35 0.36 2.76; O -1.48 -2.27 1.59; O -1.93 -2.27 -1.05; Zn -0.42 -1.38 2.96; O 1.29 -0.42 -3.05; O 1.54 -1.26 2.68; Zn -3.03 -1.50 0.40", "its_own_atoms'_wavenumbers_cm⁻¹": [379, 234, 161], "formation_energy_eV": {"r²SCAN": -1.67, "HSE06": -1.49, "DD-PBE0": -1.17, "HISS": -1.17, "HSE06, relaxed": -1.46}, "of_which_the_images'_correction_in_r²SCAN_eV": 0.13, "to_add_for_a_free_energy_eV": {"against": "1 bar of F₂ and 0.2 bar of O₂", "100 °C": -0.06, "400 °C": -0.11}}, {"charge": "−1", "starting_structures": "42, of which 32 shared their charge with a band, or had no bond to hold it", "it_is": "a fluoride ion, with two electrons trapped near it", "its_anions": [{"atom": "F", "its_metals_(and_how_many_O_each_has)": "Zn at 2.04 Å (3 O), In at 2.21 Å (5 O), In at 2.54 Å (5 O)", "Bader_charge_e": -0.82}], "trapped_electrons": {"of_the_highest_filled_level": "In with 3 O has 27% (and gains 0.82 e)"}, "from_the_chosen_site_Å": 0.44, "film's_change": {"furthest_move": "O by 2.16 Å", "move_over_0.5_Å": "4 O and 1 Zn", "bonds_broken": "1 In–O and 3 Zn–O", "bonds_made": "1 In–O and 2 Zn–O"}, "atoms_within_3.5_Å_xyz": "F 0.00 0.00 0.00; Zn -1.63 0.83 0.90; In 1.94 -0.96 0.46; In -0.57 -0.96 -2.28; O 0.86 -2.21 -1.15; Zn 1.20 2.43 0.56; Zn -0.51 -2.71 0.18; O -1.73 -1.80 1.42; O -1.06 2.65 0.52; O 2.59 1.08 0.87; O -1.69 0.84 -2.34; Zn -0.42 -1.31 2.80; O -1.29 0.50 2.81; O -1.90 -2.20 -1.23; O 1.55 -1.20 2.57; In 1.39 1.71 -2.44; Zn -1.36 2.77 -1.41; O 1.32 -0.34 -3.15; Zn -3.21 -1.34 -0.03", "its_own_atoms'_wavenumbers_cm⁻¹": [363, 204, 181], "trapped_electrons'_Kohn–Sham_level_from_the_conduction_edge_eV": {"r²SCAN": 0.14, "HSE06": -0.34, "DD-PBE0": -1.0, "HISS": -0.71, "HSE06, relaxed": -0.45}, "formation_energy_eV": {"r²SCAN": 1.03, "HSE06": 0.86, "DD-PBE0": 0.57, "HISS": 0.77, "HSE06, relaxed": 0.83}, "of_which_the_images'_correction_in_r²SCAN_eV": 0.06, "to_add_for_a_free_energy_eV": {"against": "1 bar of F₂ and 0.2 bar of O₂", "100 °C": -0.06}}], "between_the_charges'_forms_in_r²SCAN_Å": {"+1 and −1": 0.2}, "levels_from_the_conduction_edge_eV": {"(+1/−1)": {"r²SCAN": 1.35, "HSE06": 1.17, "DD-PBE0": 0.87, "HISS": 0.97, "HSE06, relaxed": 1.15}}, "stablest_of_these_charges_at_the_conduction_edge,_before_any_hop": {"r²SCAN": "+1", "HSE06": "+1", "DD-PBE0": "+1", "HISS": "+1", "HSE06, relaxed": "+1"}, "those_methods_agree_on_it": true, "notes": ["At charge −1, in r²SCAN, the highest filled level lies over the conduction edge or within 0.3 eV of it, so in a larger cell the band may take its electrons.", "At charge −1, the film doesn't go back once the defect is undone, but in r²SCAN stays 0.12 eV over where it began.", "In r²SCAN, HSE06, DD-PBE0, HISS and relaxed HSE06 it's a shallow donor here, unless the ion can leave its site behind, and this form at −1 is at most metastable."], "note_on_the_runs": "A run of rough relaxations has up to four, with the time of all and the steps of the longest.", "run_times": ["rough r²SCAN relaxations of a search, in our DFT code, 28 runs (150 atoms): 143 to 1,910 s each on 4 vCPUs (AMD EPYC, Intel Xeon).", "relaxations with a learned potential, and not DFT (150 atoms): 5 s on one shared H100.", "r²SCAN relaxation and single point, in our DFT code, 4 runs (150 atoms): 115 to 418 s each on 8 vCPUs (AMD EPYC, Intel Xeon).", "single points in HSE06, DD-PBE0, HISS, with the search for lower states, in our DFT code, 2 runs (150 atoms): 40 to 49 s each on one H100.", "HSE06 relaxation and single point, in our DFT code, 2 runs (150 atoms): 21 to 22 s each on one H100.", "r²SCAN force constants by finite differences, in our DFT code, 3 runs (150 atoms): 224 to 506 s each on 8 vCPUs (AMD EPYC, Intel Xeon).", "the molecule F₂ in each method, with its modes, in our DFT code (2 atoms): 143 s on 8 vCPUs (AMD EPYC).", "the molecule O₂ in each method, in our DFT code (2 atoms): 44 s on one H200.", "rough r²SCAN relaxations of a search, in our DFT code (150 atoms): 28 s on 8 vCPUs (AMD EPYC).", "single points in HSE06, DD-PBE0, HISS, with the search for lower states, in our DFT code (150 atoms): 672 s on 16 vCPUs (Intel Xeon).", "HSE06 relaxation and single point, in our DFT code (150 atoms): 268 s on 16 vCPUs (AMD EPYC).", "single points in r²SCAN, HSE06, DD-PBE0, HISS, with the search for lower states, in our DFT code (150 atoms): 3,629 s on 16 vCPUs (AMD EPYC).", "single points in HSE06, with the search for lower states, in our DFT code (150 atoms): 1,256 s on 16 vCPUs (AMD EPYC)."]}